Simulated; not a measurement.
{"formula": "Fe3Pt4Ag", "space_group": "P4/mmm", "property": "magnetocrystalline anisotropy and orbital moments", "method": {"name": "r²SCAN with spin–orbit coupling, in the projected form, by second variation, summed by tetrahedra", "program": "dft", "known_error": "On 20 ferromagnetic metals in our tests, given their measured structures and orders, it had the measured easy direction for 16 and the anisotropy constant within a factor of two for 10, but another order can reverse its sign. r²SCAN has no unique form for spins that can tilt. On 60 random magnets with small cells, in the DFT code but with smearing, older PAW data and coarser k-meshes, the spin–orbit part in its multicollinear form, which we trust less, differed from the projected form's by a median of 21%, and had the other sign for 6. In the projected form, second variation came within 10% of self-consistent runs for 56 of the 58 of those that had both."}, "notes": ["The anisotropy field is 2K/M, the magnetic hardness is √(K/μ₀M²), and the bound on the energy product is for a coercivity as large as that field.", "With so heavy an element, second variation can be a third off a self-consistent result.", "The anisotropy is for 0 K, and includes the dipolar energy. We haven't tested the orbital moments against measurements.", "An element's sites are numbered as they come in the structure.", "The remaining notes are on the crystal's structure and ground state.", "r²SCAN puts the magnetic metals Cr, Fe and Co too low in energy beside many of their compounds, so one that has been made can seem unstable, most of all where that element is among its competing phases.", "r²SCAN can give a metal moments that are too large, or that the real one lacks, and can choose the wrong order."], "values": {"anisotropy_constant_MJ_per_m3": 5.51, "anisotropy_energy_meV_per_magnetic_atom": 1.3, "easy_axis": "c", "direction_is_clear_of_the_k_point_error": true, "anisotropy_field_T": 12, "magnetic_hardness_parameter": 2.37, "bound_on_the_energy_product_kJ_per_m3": 245, "spin_magnetisation_T": 1.11, "orbital_moments_μB": {"spins along c": {"Fe1": 0.07, "Fe2": 0.065, "Pt1": 0.084, "Pt2": 0.055}, "spins along a": {"Fe1": 0.075, "Fe2": 0.057, "Pt1": 0.087, "Pt2": 0.076}}}, "structure": {"cell": {"a": 2.761, "c": 15.198}, "sites": [["Fe", "1a", 0, 0, 0], ["Fe", "2g", 0, 0, 0.2423], ["Pt", "2h", 0.5, 0.5, 0.1206], ["Pt", "2h", 0.5, 0.5, 0.3587], ["Ag", "1b", 0, 0, 0.5]], "relaxed_in": "r²SCAN", "starting_structure": "a calculated one, made by putting other elements into a structure from the Materials Project or the Crystallography Open Database and relaxing it with the learned potential PET-OMat"}, "ground_state": {"method": "r²SCAN", "program": "dft", "energy_above_hull_meV_per_atom": 13, "magnetic_order": "ferromagnetic"}, "notes_on_the_results": {"notes": ["Spin–orbit coupling is added to the collinear state by second variation. In r²SCAN the spin moments within atomic spheres are Fe1 3.31, Fe2 3.33, Pt1 0.43, Pt2 0.28 μB. The magnetic atoms are taken to be those of Fe1 and Fe2.", "The easy axis is c. Spins at right angles to it, along a, cost 1.33 meV per magnetic atom more, so K = 5.51 MJ/m³, to within about 0.22 from the k-points and how they are summed.", "In meV per magnetic atom, the energy along a less that along c is made of +1.36 from spin–orbit coupling in second variation with smearing, +0.04 from removing the smearing and −0.08 from the dipolar fields between the atoms (without a sample's shape). Half the change in each element's spin–orbit energy is Fe −0.42, Pt +1.60, Ag +0.03. That splits what two elements cause together equally between them, and would add up to the first part if second order were exact.", "Orbital moments are means over a site's atoms, projected on orthogonalised (Löwdin) atomic orbitals, in second variation, and positive where parallel to the atom's spin.", "The dipolar part is summed over the spin density of the run without spin–orbit coupling. It leaves out each atom's field on itself, taking an atom to be all the points that lie nearest to it.", "In its projected form, r²SCAN sees the spin density only along the direction that is being tested, so a tilt of the spins away from that direction has no exchange field.", "The finest k-mesh has 3,200 points. The directions' energies are summed on it by tetrahedra, which have no smearing but converge more slowly with the k-mesh. The density, the spin and orbital moments and the elements' shares have a Gaussian smearing of 0.1 eV. The PAW data and the cutoff, of 627 eV, are the defaults of the DFT code."]}, "run_times": {"this_property": ["r²SCAN single point (8 atoms, 400 k-points, spin-polarised): 44 s on 4 vCPUs (Intel Xeon).", "NumPy and SciPy, dipolar sum over the spin density: 7 s on 4 vCPUs (Intel Xeon).", "r²SCAN single point with force-theorem magnetic anisotropy, continued from the converged state (8 atoms, 400 k-points, 3,200-point k-mesh for the non-self-consistent bands, spin-polarised): 6.8 min on 4 vCPUs (Intel Xeon).", "Together these used 31 vCPU-minutes."]}}